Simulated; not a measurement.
{"formula": "La2MgCu4Si3", "space_group": "P-4m2", "property": "electric field gradients and quadrupole couplings", "method": {"name": "r²SCAN", "program": "dft", "known_error": "In our tests on 74 crystals, 83 quadrupole couplings of various elements lay typically 10% from the measured ones, and within 25% four times in five, though small ones can be far off."}, "notes": ["The gradients are for atoms at rest. Vzz is the tensor's principal value of largest size. A coupling is the size of eQVzz/h, for the isotope's tabulated quadrupole moment Q (Stone, IAEA, INDC(NDS)-0833, 2021). A site's number counts its element's sites in the structure's order."], "caution": "Some of these results are doubtful; see the notes after them.", "values": {"sites": {"La": {"Vzz_1e21_V_per_m2": 8.64, "asymmetry": 0.57, "isotope": "139La", "quadrupole_coupling_size_MHz": 43.0, "highest_NQR_line_MHz": 8.91}, "Mg": {"Vzz_1e21_V_per_m2": -0.23, "asymmetry": 0.0, "isotope": "25Mg", "quadrupole_coupling_size_MHz": 1.13, "highest_NQR_line_MHz": 0.338}, "Cu1": {"Vzz_1e21_V_per_m2": -1.7, "asymmetry": 0.0, "Vzz_axis": "along c", "isotope": "63Cu", "quadrupole_coupling_size_MHz": 9.07, "highest_NQR_line_MHz": 4.53}, "Cu2": {"Vzz_1e21_V_per_m2": -1.21, "asymmetry": 0.0, "Vzz_axis": "along c", "isotope": "63Cu", "quadrupole_coupling_size_MHz": 6.45, "highest_NQR_line_MHz": 3.22}, "Cu3": {"Vzz_1e21_V_per_m2": 3.82, "asymmetry": 0.2, "Vzz_axis": "at right angles to c", "isotope": "63Cu", "quadrupole_coupling_size_MHz": 20.3, "highest_NQR_line_MHz": 10.2}, "Si1": {"Vzz_1e21_V_per_m2": -1.55, "asymmetry": 0.0}, "Si2": {"Vzz_1e21_V_per_m2": 0.94, "asymmetry": 0.33}}}, "structure": {"cell": {"a": 4.181, "c": 10.187}, "sites": [["La", "2g", 0, 0.5, 0.2661], ["Mg", "1a", 0, 0, 0], ["Cu", "1c", 0.5, 0.5, 0.5], ["Cu", "1d", 0, 0, 0.5], ["Cu", "2g", 0, 0.5, 0.8594], ["Si", "1b", 0.5, 0.5, 0], ["Si", "2g", 0, 0.5, 0.6254]], "relaxed_in": "r²SCAN", "starting_structure": "a calculated one from the Alexandria database"}, "ground_state": {"method": "r²SCAN", "program": "dft", "energy_above_hull_meV_per_atom": 42, "magnetic_order": "none"}, "notes_on_the_results": {"notes": ["By Löwdin's projections, Cu1's d orbitals hold 9.68 electrons, and dxy + dx²−y² − (dxz + dyz)/2 − dz² is +0.03, with z along the axis of Vzz; Cu2's d orbitals hold 9.67 electrons, and dxy + dx²−y² − (dxz + dyz)/2 − dz² is +0.01, with z along the axis of Vzz; Cu3's d orbitals hold 9.72 electrons, and dxy + dx²−y² − (dxz + dyz)/2 − dz² is −0.02, with z along the axis of Vzz. These counts move charge from anions to cations, so they compare only between sites with like neighbours, and to about 0.03 electron. A positive imbalance makes Vzz more positive, but uneven p orbitals, which aren't counted, often outweigh it.", "At La, Mg, Si1 and Si2, a coarser mesh of k-points may change the gradient by up to a quarter, or by 0.04 × 10²¹ V/m² where it is small."]}, "run_times": {"this_property": ["r²SCAN single point with electric field gradients (10 atoms, 2,250 k-points): 29 s on 16 vCPUs (AMD EPYC).", "r²SCAN single point with electric field gradients (10 atoms, 1,024 k-points): 59 s on 4 vCPUs (AMD EPYC).", "r²SCAN single point (10 atoms, 486 k-points): 47 s on 4 vCPUs (AMD EPYC).", "Together these used 15 vCPU-minutes."]}}